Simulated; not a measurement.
{"formula": "KOs2O6", "space_group": "Fd-3m", "property": "relaxed structure and ground state", "method": {"name": "vdW-DF3-opt2", "program": "VASP 6.6.1", "in_general": "The crystal is relaxed with density functional theory in VASP, a plane-wave PAW code, using vdW-DF3-opt2, a nonlocal van der Waals functional, with spin. DFT starts from a learned potential's guess (PET-MAD or PET-OMat) where that lies near the starting structure, and from the starting structure too where the guess goes far. A few collinear magnetic orders are tried wherever a moment survives, and the relaxation keeps the starting symmetry unless such an order lowers it. All this is at 0 K, for perfectly ordered crystals, without zero-point energy, spin–orbit coupling or a Hubbard U. VASP gives the energies, forces and stresses, and our own optimiser moves the atoms and the cell, with the stress corrected for the finite cutoff."}, "structure": {"origin_choice": 2, "cell": {"a": 10.128}, "sites": [["K", "8a", 0.125, 0.125, 0.125], ["Os", "16d", 0.5, 0.5, 0.5], ["O", "48f", 0.4338, 0.125, 0.125]], "relaxed_in": "vdW-DF3-opt2", "starting_structure": "a measured one from the Crystallography Open Database", "before_relaxation": {"space_group": "Fd-3m", "origin_choice": 2, "cell": {"a": 10.086}, "sites": [["K", "8a", 0.125, 0.125, 0.125], ["Os", "16d", 0.5, 0.5, 0.5], ["O", "48f", 0.436, 0.125, 0.125]]}}, "values": {"volume_Å3_per_atom": 14.43, "density_g_per_cm3": 6.59, "formation_energy_eV_per_atom": -1.344, "band_gap_eV": 0.0, "magnetic_order": "none"}, "measured": ["Measured at an unlisted temperature: a = 10.086 Å (Journal of Solid State Chemistry 179, 336, 2006; COD 1529026). The relaxed volume is 1.2% larger. In the measured cell, the relaxed fractional coordinates put every atom within 0.03 Å of its measured place."], "notes_on_the_results": {"notes": ["Relaxed KOs₂O₆: space group Fd-3m, 18 atoms in the primitive cell, 14.43 Å³ per atom, 6.59 g/cm³", "Neighbours: K has 18 O (6 at 3.13 and 12 at 3.63 Å). Os has 6 O at 1.91 Å [OsO₆ octahedron]. O has 2 Os at 1.91 Å (139° apart) and 3 K (1 at 3.13 and 2 at 3.63 Å). The shortest Os–Os distance is 3.58 Å.", "Formation energy: −1.344 eV per atom, from bcc K (space group Im-3m), hcp Os (space group P6_3/mmc) and O₂ molecules.", "Magnetism: no moments. No lower state came from starting with parallel or opposed spins.", "Band gap (vdW-DF3-opt2): none, so it is a metal. The density of states at the Fermi level, averaged over about 0.1 eV, is 0.33 per eV per atom."]}, "run_times": {"this_calculation": ["VASP, vdW-DF3-opt2 single point, 7 runs: from 28 s (18 atoms, 4×4×4 k-mesh, light settings) to 6.8 min (36 atoms, 32 k-points, spin-polarised, light settings) on 32 vCPUs (AMD EPYC), summing to 17 min.", "The learned potential PET-OMat, finite-difference Hessian to precondition DFT's relaxation (18 atoms): 11 s on 4 vCPUs (AMD EPYC).", "VASP, vdW-DF3-opt2 relaxation (18 atoms, 5×5×5 k-mesh, 3 steps): 3.2 min on 32 vCPUs (Intel Xeon).", "VASP, vdW-DF3-opt2 single point with band energies (18 atoms, 6×6×6 k-mesh, bands at 32 k-points): 2.3 min on 32 vCPUs (Intel Xeon).", "Together these used 12 vCPU-hours."]}}